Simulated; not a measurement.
{"fragment": "SiH3SiH2", "formula": "Si2H5", "face": "Ru(10-15)", "about": "Part of a network of reactions for the thermal atomic layer deposition of Ru on itself. The slab was cut from the crystal at rev-vdW-DF2's lattice (a = 2.711, c = 4.276 Å), and is 7.2 Å thick, with its lowest 50% of atoms held. It has narrow (0001) terraces, between steps of both close-packed sorts. In rev-vdW-DF2's tests of this slab with Cl, CO and an adatom, a finer k-mesh than the energies' moved an energy of adsorption by up to 0.01 eV (0.6%), a wider cell (where the site was the same) by 0.01 eV (0.6%), and more held layers by 0.13 eV (7.0%), where the percentages are of those energies' mean size.", "method": "Plane-wave PAW DFT. rev-vdW-DF2 made the structures and vibrations, from starts that learned potentials proposed, and r²SCAN+rVV10, optB88-vdW and RPBE are single points on those structures. optB88-vdW is close kin to rev-vdW-DF2, so their agreement shows little, and RPBE has no dispersion, so it binds large fragments too weakly. A star marks what is adsorbed. Each fragment is alone in its cell on a clean face, where a film that grows is crowded and rough. Energies are electronic, with no zero-point energy unless they say so. The slab is Ru80, with its lowest 40 atoms held, in a cell of 1.35 nm² by 22.5 Å, with a dipole correction. Its k-mesh is 2×2 shifted for structures and 3×3 for energies, which are extrapolated from a Gaussian smearing of 0.2 eV. Each energy had a search for lower electronic states. rev-vdW-DF2's also tested for a magnet, and the other methods have spin only where it found one. Free molecules and solids were relaxed in rev-vdW-DF2 too, in cells and meshes of their own, and each method has one cutoff for them and the slab. Atoms count as bonded within 1.22 times the sum of their covalent radii plus 0.1 Å, and hollows of different stacking aren't told apart. Wavenumbers are with the slab held still, so by the reduced mass the stretch of a bond to one of its atoms is too low, by up to about half where that atom is much the lighter.", "search": "The learned potential PET-MAD relaxed 40 starts, which were made by docking it at random sites. It then tried 16 changes to the lowest. Another learned potential relaxed 96 more starts. DFT relaxed 2 of the proposed structures.", "known_errors": ["Against 9 binding energies of H, O and small molecules on Ru, Rh and Ir, derived from measurements, the mean absolute error was 0.33 eV (29% of the mean size) in rev-vdW-DF2, 0.49 (43%) in r²SCAN+rVV10, 0.33 (29%) in optB88-vdW and 0.29 (25%) in RPBE. In rev-vdW-DF2, all of them were too strong. RPBE's error is mostly that of NH₃ and two alkanes, which it binds too weakly or not at all. In rev-vdW-DF2, 7 differences between them of over 0.2 eV (0.61 on average) were 25% off, and 100% had the right sign. So rev-vdW-DF2 missed our pass mark (0.2 eV and 25%, with differences under 50% off and 85% right in sign). Trends between faces are barely tested. No measured case had a halogen, a precursor or a large ligand, or was on Mo or a compound.", "A random 75 early fragments were searched again, about three times as hard and from another seed. In rev-vdW-DF2 that found a state over 0.1 eV lower (3% of a mean formation energy) in 6 of them, by at most 0.8 eV. The larger ones among them had had about 50 to 65 starts on PET-MAD, where later ones have 112."], "first_starts_that_became_something_else_on_PET-MAD": {"SiH3SiH* + H*": 7, "SiH2SiH2* + H*": 4, "SiH2SiH* + 2 H*": 4, "SiH2Si* + 3 H*": 3, "others": 12}, "formation_energy_eV": {"reaction": "2 SiH4(g) → SiH3SiH2* + 1.5 H2(g)", "rev-vdW-DF2": -4.1, "r²SCAN+rVV10": -4.65, "optB88-vdW": -3.73, "RPBE": -2.91, "range": "1.74 eV, 45% of their mean size (0.92 eV without RPBE)", "signs": "agree"}, "in_rev-vdW-DF2": {"bonded": "Si to 3 Ru (×2); H to 1 Ru (×3)", "bonds_to_the_slab_Å": {"Si1–Ru(s)": [2.34, 2.41, 2.43], "H2–Ru(s)": [1.75], "Si4–Ru(s)": [2.36, 2.38, 2.44], "H5–Ru(s)": [1.75], "H6–Ru(s)": [1.7]}, "own_bonds_Å": {"Si1–H2": 1.74, "Si1–H3": 1.5, "Si1–Si4": 2.91, "Si4–H5": 1.73, "Si4–H6": 1.81, "Si4–H7": 1.49}, "bader_charge_e": 0.39, "bader_charges_e": {"Si1": 1.31, "H2": -0.45, "H3": -0.62, "Si4": 1.56, "H5": -0.46, "H6": -0.33, "H7": -0.62}, "work_function_eV": {"clean": 4.87, "with_it": 4.76}, "d_band_centre_of_the_bonded_atoms_when_clean_eV": -1.45, "largest_move_of_a_slab_atom_Å": 0.18, "wavenumbers_cm-1": "163 168 199 249 347 360 363 430 455 504 554 557 568 780 1002 1020 1526 1534 1689 2109 2133", "structure_Å": "Si1 0.00 0.00 1.09; H2 -1.65 -0.26 1.59; H3 0.52 0.05 2.49; Si4 0.29 -2.90 1.09; H5 -1.33 -3.25 1.57; H6 1.14 -4.46 0.75; H7 0.82 -2.88 2.49; Ru(s) 0.01 1.23 -0.90; Ru(s) 0.29 -1.48 -0.80; Ru(s) -2.09 -0.33 -0.11; Ru(s) 0.61 -4.24 -0.85; Ru(s) -1.82 -3.14 -0.11"}, "doubts": ["Some of these results are doubtful; see the notes after them."], "notes_on_the_results": {"doubts": ["In DFT 1 of its 2 starts didn't stay whole, and the lowest of those became SiH2SiH* + 2 H*, so this minimum may be a high and short-lived one, whose energy is no guide to how strongly the face binds it."]}, "run_times": ["a search for a fragment's poses with the learned potential PET-MAD (87 atoms): 263 s on 16 vCPUs (AMD EPYC).", "relaxations with a learned potential, and not DFT (87 atoms): 30 s on one shared H100.", "rev-vdW-DF2 relaxation of a slab, 3 runs (80 to 87 atoms): 45 to 198 s each on 16 vCPUs (AMD EPYC, Intel Xeon).", "rev-vdW-DF2 single point on a slab, with a search for lower electronic states, 3 runs (80 to 87 atoms): 29 to 439 s each on 16 vCPUs (AMD EPYC).", "r²SCAN+rVV10 single point on a slab, with a search for lower electronic states, 2 runs (80 to 87 atoms): 154 to 156 s each on 16 vCPUs (AMD EPYC).", "optB88-vdW single point on a slab, with a search for lower electronic states, 2 runs (80 to 87 atoms): 54 to 59 s each on 16 vCPUs (AMD EPYC).", "RPBE single point on a slab, with a search for lower electronic states, 2 runs (80 to 87 atoms): 37 to 103 s each on 16 vCPUs (AMD EPYC, Intel Xeon).", "rev-vdW-DF2 force constants of an adsorbate by finite differences in the DFT code, 2 runs (87 atoms): 503 to 1,039 s each on 16 vCPUs (AMD EPYC, Intel Xeon)."]}